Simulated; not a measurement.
{"step": "Ni(CH2CHCH2)(Cp)* → Ni(CH2CHCH)(Cp)* + H*", "covered_by": "C2H5*, 4 in the cell, or 4.3 a nm²", "abbreviations": {"Cp": "cyclopentadienyl, C5H5"}, "face": "NiAl(110)", "about": "Part of a network of reactions for the thermal atomic layer deposition of NiAl on itself. The slab was cut from the crystal at rev-vdW-DF2's lattice (a = 2.881 Å), and is 6.2 Å thick, with its lowest 50% of atoms held and Al and Ni outermost. In rev-vdW-DF2 it had the lowest surface energy of 8 endings of 5 low-index faces that aren't polar, each in its smallest cell, at chemical potentials midway between those of the film's equilibria with its two neighbouring solids. In rev-vdW-DF2's tests of this slab with Cl, CO and an adatom, a finer k-mesh than the energies' moved an energy of adsorption by up to 0.02 eV (1.2%), a wider cell (where the site was the same) by 0.01 eV (1.1%), and more held layers by 0.04 eV (2.9%), where the percentages are of those energies' mean size.", "method": "Plane-wave PAW DFT in our DFT code. rev-vdW-DF2 made the structures and vibrations, from starts that learned potentials proposed, and r²SCAN+rVV10, optB88-vdW and RPBE are single points on those structures. optB88-vdW is close kin to rev-vdW-DF2, so their agreement shows little. RPBE has no dispersion, so it binds large fragments too weakly, to the slab and to each other. A star marks what is adsorbed. Energies are electronic, with no zero-point energy unless they say so. PET-MAD ran with D3 dispersion. The slab is Al32Ni32, with its lowest 32 atoms held, in a cell of 0.94 nm² by 27.5 Å, with a dipole correction. Its k-mesh is 2×2 shifted for structures and 3×3 for energies, which are extrapolated from a Gaussian smearing of 0.2 eV. Each energy had a search for lower electronic states. rev-vdW-DF2's also tested for a magnet, and the other methods have spin only where it found one. In a bond or a structure the slab's atoms are marked (s) and the layer's (l), and z is from the slab's highest atom under the layer alone. Atoms count as bonded within 1.22 times the sum of their covalent radii plus 0.1 Å, and hollows of different stacking aren't told apart. Wavenumbers are with the slab held still, so by the reduced mass the stretch of a bond to one of its atoms is too low, by up to about half where that atom is much the lighter. The layer is held still too, so the stretch of a heavy atom's bond to one of its light atoms can be several times too low. The layer's copies are spectators, and whatever the equation names is added to them. Every structure has that same count, which stay whole on the slab but are arranged anew, and its energy is taken against the layer alone, as its own search arranged it, which needn't be the lowest way. What is added can squeeze the spectators into the rest of a small cell, which can cost more than on a wide face at this coverage. Only a metal atom that is added, bare or in a complex, may bond to spectators, and not if one of its ligands is their like. Any other bond to one counts as another species, and so as another step. Whether such a layer would form, or last at a process's temperature, isn't tested here. Each reactant and product is at its lowest found, in a cell of its own with the whole layer. But Ni(CH2CHCH2)(Cp)* was sought by landing the free molecule, so a lower form may lie behind a barrier. A path may pass through such a form, and the values still count from the given one.", "the_layer_alone_in_rev-vdW-DF2": {"copies_by_their_bonds": {"C to 1 Al": 4}}, "search": "The learned potential PET-MAD began 18 scans and 40 guesses with the bonds half made, tried tops in 64 further arrangements of the spectators, and refined the lowest. A further search put DFT's top on the clean face among the spectators. DFT tried only the lowest few paths, and a lower one may exist. Moves between sites, of the spectators too, are taken to be faster than the step.", "known_errors": ["Against 15 barriers of small molecules on Ru, Rh, Ir and NiAl, derived from measurements (three are those of functionals that match molecular beams, one of them RPBE), the mean absolute error was 0.41 eV (46% of the mean size) in rev-vdW-DF2, 0.50 (55%) in r²SCAN+rVV10, 0.35 (39%) in optB88-vdW and 0.16 (18%) in RPBE. On average rev-vdW-DF2 put the 7 from the gas 0.56 eV (77%) too low, the 5 splittings on the surface 0.29 eV (31%) too low and the 3 recombinations 0.28 eV (22%) too high. In rev-vdW-DF2, 29 differences between them of over 0.2 eV (0.87 on average) were 58% off, and 86% had the right sign. So rev-vdW-DF2 missed our pass mark (0.2 eV and 25%, with differences under 50% off and 85% right in sign). RPBE met it. Trends between faces are barely tested. No measured case had a halogen, a precursor or a large ligand, or was on Mo or a silicide.", "In all 26 whole reactions that were checked against tabulated enthalpies (of metal halides, carbonyls and RuO₄), all four methods put the way from the gaseous precursor to the film too far uphill, by a mean 1.6 to 1.9 eV a molecule (47% to 57% of the mean size). Their spread doesn't show this error, and how it's shared among the steps is unknown.", "That check is of clean faces. Among spectators only two values were checked, water's binding among O on Ru and CO's barrier to burning among O on Rh (with 0.44 of a layer, against the measured 0.5), and the mean absolute error was 0.18 eV (20% of the mean size) in rev-vdW-DF2, 0.33 (37%) in r²SCAN+rVV10, 0.18 (21%) in optB88-vdW and 0.27 (30%) in RPBE. These are too few for a pass.", "A lower arrangement may exist. A fragment that is no step's reactant has seldom had such a start.", "Of 161 random states and tops on covered faces, a search twice as long from another seed found one lower by over 0.1 eV for 29 (18%), by 1.12 eV at most, and only a higher one for 25. It found one for 1 of the 2 that had none.", "In 14 random cases with no spin in the narrower cells, VASP's r²SCAN+rVV10 gave the saddles' heights over their two ends within 0.008 eV of this program's on average (1.0% of their mean size), and 0.04 eV at worst."], "outcome": "The top is a saddle that was converged on DFT's forces, with a negative curvature along its mode. DFT relaxations from its two sides gave the structures before and after it. Those could stop at 0.05 eV/Å, so either may be a shelf and no true minimum.", "top_above_the_reactants_eV": {"covered": {"rev-vdW-DF2": 1.34, "r²SCAN+rVV10": 1.21, "optB88-vdW": 1.48, "RPBE": 2.05, "range": "0.84 eV, 55% of their mean size (0.27 eV without RPBE)"}, "clean": {"rev-vdW-DF2": 0.97, "r²SCAN+rVV10": 0.89, "optB88-vdW": 1.06, "RPBE": 1.39}}, "top_above_the_free_molecule_eV": {"covered": {"rev-vdW-DF2": 0.96, "r²SCAN+rVV10": 0.55, "optB88-vdW": 1.03, "RPBE": 3.13, "range": "2.58 eV, 182% of their mean size (0.48 eV without RPBE)", "signs": "agree"}, "clean": {"rev-vdW-DF2": 0.36, "r²SCAN+rVV10": 0.23, "optB88-vdW": 0.37, "RPBE": 1.57}}, "rise_of_the_top_from_the_clean_face_eV": {"rev-vdW-DF2": 0.59, "r²SCAN+rVV10": 0.33, "optB88-vdW": 0.67, "RPBE": 1.57, "range": "1.24 eV, 157% of their mean size (0.34 eV without RPBE)", "signs": "agree"}, "rates": {"about": "By transition-state theory, at kT/h over the highest in free energy of the top and the two sides, with no tunnelling, diffusion or count of equivalent paths. Where two fragments meet, a constant is per site, and is to be multiplied by both coverages. The adsorbate's atoms vibrate harmonically on a rigid slab, with imaginary modes and those under 50 cm⁻¹ raised to that, which understates the entropy of what is loosely bound. They leave out the layer's own vibrations and the entropy of its arrangements. The products apart have no energy here, so no rise to them is counted.", "°C": [200, 300, 400], "forward": {"rev-vdW-DF2_zero_point_change_to_the_top_eV": -0.18, "rev-vdW-DF2_prefactor_over_the_top_at_300_°C_per_s": "5.8e+11", "log10_rate_constant_per_s": {"rev-vdW-DF2": [-0.7, 1.5, 3.1], "r²SCAN+rVV10": [0.7, 2.7, 4.1], "optB88-vdW": [-2.2, 0.3, 2.1], "RPBE": [-8.3, -4.7, -2.2], "range": [9.0, 7.4, 6.3], "range_without_RPBE": [2.9, 2.4, 2.0]}}, "from_the_gas": {"about": "Of an ideal gas that is trapped at every collision, and then either leaves or takes this step, on 15 sites a nm². It assumes a free way to where the path begins, which may be a ready hole in the layer, so the real chance may be orders of magnitude lower.", "collisions_per_site_and_s_at_10_Pa": [6300.0, 5700.0, 5300.0], "log10_chance_per_collision_if_the_way_in_is_free": {"rev-vdW-DF2": [-14.0, -12.3, -11.0], "r²SCAN+rVV10": [-9.7, -8.7, -8.0], "optB88-vdW": [-14.8, -12.9, -11.6], "RPBE": [-37.2, -31.4, -27.3], "range": [27.5, 22.7, 19.3], "range_without_RPBE": [5.1, 4.2, 3.6]}}}, "in_rev-vdW-DF2": {"apart": {"Ni(CH2CHCH2)(Cp)*": "no bond to the slab"}, "along_the_path": {"before": {"eV_against_the_top_on_the_structures_mesh": -1.27, "parting_C2–H4_Å": 1.09, "bonded": "it lies clear of the slab"}, "top": {"eV_against_the_top_on_the_structures_mesh": 0.0, "parting_C2–H4_Å": 1.71, "bonded": "C to 1 Ni; H to 1 Al and 1 Ni"}, "after": {"eV_against_the_top_on_the_structures_mesh": -0.46, "parting_C2–H4_Å": 2.42, "bonded": "C to 1 Ni; H to 1 Al and 2 Ni"}}, "at_the_top": {"bonds_to_the_slab_Å": {"C2–Ni(s)": [1.99], "H4–Ni(s)": [1.53], "H4–Al(s)": [2.02]}, "own_bonds_Å": {"Ni1–C2": 2.11, "Ni1–C5": 1.94, "C2–C5": 1.42, "Ni1–C7": 1.97, "C5–C7": 1.43, "Ni1–C10": 2.12, "Ni1–C12": 2.18, "C10–C12": 1.41, "Ni1–C14": 2.1, "C12–C14": 1.43, "Ni1–C16": 2.1, "C14–C16": 1.43, "Ni1–C18": 2.06, "C10–C18": 1.45, "C16–C18": 1.42}, "bader_charge_e": -0.46, "bader_charges_e": {"Ni1": 0.56, "C2": -0.34, "C5": -0.1, "C7": -0.12, "C10": -0.11, "C12": -0.09, "C14": -0.13, "C16": -0.11, "C18": -0.11}, "work_function_eV": {"the_layer_alone": 4.59, "with_it": 3.87}, "wavenumbers_cm-1": "772i 42 55 63 79 92 136 142 224 247 256 257 305 324 351 469 505 568 585 611 727 747 755 769 815 817 820 867 878 891 910 961 973 1004 1033 1035 1108 1120 1166 1206 1237 1325 1332 1363 1390 1423 1441 1661 2979 3000 3078 3093 3106 3126 3135 3146 3154", "to_the_nearest_spectators_Å": ["H6–H(l) 1.92", "H6–H(l) 2.06", "H3–H(l) 2.12"], "structure_Å": "Ni1 0.00 0.00 3.59; C2 0.93 -0.50 1.77; H3 0.81 -1.57 2.00; H4 -0.55 -0.05 1.04; C5 1.71 0.21 2.72; H6 2.07 1.22 2.50; C7 1.89 -0.38 4.00; H8 2.37 0.20 4.79; H9 2.00 -1.47 4.10; C10 -0.91 1.10 5.16; H11 -0.40 1.81 5.81; C12 -1.62 1.40 3.98; H13 -1.75 2.38 3.53; C14 -2.09 0.17 3.43; H15 -2.65 0.07 2.51; C16 -1.75 -0.90 4.33; H17 -2.01 -1.95 4.21; C18 -0.98 -0.33 5.38; H19 -0.54 -0.86 6.21; Ni(s) 0.47 0.00 -0.10; Al(s) -2.05 0.04 -0.31; H(l) 2.28 2.79 1.42; H(l) 3.41 2.48 3.45; H(l) 1.19 -3.64 2.27"}}, "notes": ["In RPBE the reactant lies above the free molecule at this structure, so barriers and rates from that state mean little there."], "run_times": ["a search for a fragment's layers with the learned potential PET-MAD (148 atoms): 3,799 s on 16 vCPUs (AMD EPYC).", "anneals by molecular dynamics, and relaxations with a learned potential, and not DFT (92 atoms): 138 s on one shared H100.", "relaxations with a learned potential, and not DFT (92 atoms): 2 s on one shared H100.", "rev-vdW-DF2 relaxation of a slab in our DFT code, 5 runs (92 atoms): 101 to 276 s each on 16 vCPUs (AMD EPYC).", "rev-vdW-DF2 single point on a slab in our DFT code, with a search for lower electronic states, 4 runs (92 to 111 atoms): 41 to 423 s each on 16 vCPUs (AMD EPYC, Intel Xeon).", "a search for a fragment's poses with the learned potential PET-MAD (83 atoms): 592 s on 16 vCPUs (AMD EPYC).", "a search for a step's saddles with the learned potential PET-MAD, 3 runs (83 to 111 atoms): 564 to 2,163 s each on 16 vCPUs (AMD EPYC).", "a search for a fragment's poses among spectators with the learned potential PET-MAD (111 atoms): 492 s on 16 vCPUs (AMD EPYC).", "rev-vdW-DF2 search for a saddle and its ends in our DFT code, with the learned potential PET-MAD choosing the steps, 3 runs (111 atoms): 585 to 1,966 s each on 16 vCPUs (AMD EPYC, Intel Xeon).", "r²SCAN+rVV10 single point on a slab in our DFT code, with a search for lower electronic states, 2 runs (92 to 111 atoms): 189 to 354 s each on 16 vCPUs (AMD EPYC, Intel Xeon).", "optB88-vdW single point on a slab in our DFT code, with a search for lower electronic states, 2 runs (92 to 111 atoms): 45 to 46 s each on 16 vCPUs (AMD EPYC).", "RPBE single point on a slab in our DFT code, with a search for lower electronic states, 2 runs (92 to 111 atoms): 27 to 35 s each on 16 vCPUs (AMD EPYC).", "rev-vdW-DF2 force constants of an adsorbate by finite differences in our DFT code, 4 runs (111 atoms): 290 to 1,321 s each on 16 vCPUs (AMD EPYC, Intel Xeon)."]}